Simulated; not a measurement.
{"formula": "ZrB2", "space_group": "P6/mmm", "property": "the elastic constants, and the bulk, shear and Young's moduli", "method": {"name": "small strains, starting from the crystal as relaxed in SCAN", "program": "VASP 6.6.1", "run_in": "SCAN", "as_run": ["VASP strained the relaxed crystal, in SCAN."], "in_general": "The cell is strained slightly along each independent direction, its atoms are relaxed, and the elastic constants are read from the stresses, in the ground state's own method and magnetic order. The moduli are Hill's means for a dense polycrystal at 0 K. They say how a perfect crystal gives at first, and nothing of when it yields or breaks. Our DFT code, VASP or ABINIT gives the forces and stresses, and our own scripts fit the constants to them. Outside our DFT code they also relax the atoms, and they correct VASP's stress for its cutoff."}, "notes": ["VASP strained the relaxed crystal, in SCAN."], "values": {"bulk_modulus_in_GPa": 244, "shear_modulus_in_GPa": 238, "Young's_modulus_in_GPa": 539}, "structure": {"cell": {"a": 3.162, "c": 3.553}, "sites": [["Zr", "1a", 0, 0, 0], ["B", "2d", "1/3", "2/3", 0.5]], "relaxed_in": "SCAN", "starting_structure": "a measured one from the Crystallography Open Database"}, "notes_on_the_results": {"notes": ["Elastic constants in GPa (atoms relaxed under strains of about 2%, x along a and y in the plane of a and b): C₁₁ = 581, C₁₂ = 57.1, C₁₃ = 121, C₃₃ = 436, C₄₄ = 257.", "A polycrystal, by Hill's mean: bulk modulus 244 GPa, shear modulus 238 GPa, Young's modulus 539 GPa, Poisson's ratio 0.13."]}, "run_times": {"this_calculation": ["The learned potential PET-OMat, finite-difference Hessian to precondition DFT's relaxation, 4 runs (3 atoms): 1 to 10 s each on 4 vCPUs (AMD EPYC), summing to 21 s.", "VASP, SCAN relaxation in a fixed cell for the elastic constants, 4 runs (3 atoms, 11,109 k-points): from 50 s (1 step) to 9.8 min (3 steps) on 16 vCPUs, summing to 18 min.", "Together these used 4.9 vCPU-hours."]}}